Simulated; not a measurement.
{"series": "In through sheets with O in place of one chalcogen of the upper face", "what_changes": "the sheet", "about": "These values are gathered from the members' own records, and the series may have further members that aren't given here. A pair of members is compared in the methods that have both. The methods disagree on it if two put it in opposite orders, each by more than any stated margin, and it's otherwise too close to tell if one is within that margin. Signs are counted likewise. A percentage is null where the mean size is within the margin. Agreement between methods doesn't show that they're right.", "quantities": [{"quantity": "the barrier for one neutral atom to pass through, from where it lands on the upper face (0 where it falls into the opening; a low one can hide a deep trap, as it leaves out the energy to get away), in eV", "methods_and_checks": ["Plane-wave PAW DFT in our DFT code, on a neutral, free-standing sheet. r²SCAN+rVV10 (in TaS₂ and NbS₂, rev-vdW-DF2) relaxed the minima and paths, which the learned potential PET-MAD-S 1.6 proposed, and the other functionals are single points at its structures. The barriers are unchecked, as we found no measured one for a metal's passage through a known opening. Against related measurements, mostly on supported sheets or bulk crystals, r²SCAN+rVV10 missed two of our marks. Taking a top under the free atom's energy plus 0.3 eV as passable, it gave 4 of 5 reported outcomes (3 of them inferred with DFT's help), but not the only one that was blocked, Au at bilayer silica. For K on graphene it gave a binding 46% (0.46 eV) stronger, and a height just over 7% lower, than those on graphite, against marks of 25% and 7%. It met our marks on 6 bond lengths in graphene's holes (1.2% off on average; 4 are EXAFS fits of N-doped carbon powders) and on adatoms' sites and magnetism (5 of 6 right, but not Co's site). The search can miss a lower path or minimum. A second one, with other random starts and twice the effort, moved 5 of 58 random cases' barriers by over 0.1 eV: one down by 0.4 eV (53%), and four up by 8 to 14%. Another learned potential led DFT to a barrier over 0.1 eV lower in 2 of 27 (by 4 to 5%), and to such a deeper minimum in 1 of 28 (by 7% of its binding). Cells about twice as large moved 10 barriers by 0.05 eV on average (1.5% of their mean, but 45% of the smallest), and their binding energies by up to 7%, though the cases that depend most on the k-mesh weren't among them. In 4 cases VASP, on the same structures, differed by up to 0.02 eV in the barrier (at most 8%) and up to 0.13 eV in the binding energy (29% of that one)."], "members": [{"member": "monolayer 1H-MoSe₂", "r²SCAN+rVV10": 5.25, "HSE06+rVV10": 4.8, "rev-vdW-DF2": 5.34, "RPBE": 5.42}, {"member": "monolayer 1H-MoS₂", "r²SCAN+rVV10": 6.87, "HSE06+rVV10": 6.18, "rev-vdW-DF2": 7.01, "RPBE": 7.29}, {"member": "monolayer 1H-MoTe₂", "r²SCAN+rVV10": 3.42, "HSE06+rVV10": 3.35, "rev-vdW-DF2": 3.52, "RPBE": 3.4}, {"member": "monolayer 1H-TaS₂", "rev-vdW-DF2": 5.22, "r²SCAN+rVV10": 5.22, "RPBE": 4.91}, {"member": "monolayer 1H-WSe₂", "r²SCAN+rVV10": 5.74, "HSE06+rVV10": 5.52, "rev-vdW-DF2": 5.83, "RPBE": 5.96}], "agreement": {"margin": 0.1, "all methods": {"on_each_member's_sign": {"agree": 5, "disagree": 0}, "on_each_pair's_order": {"agree": 9, "disagree": 0, "too_close_to_tell": 1}}, "rev-vdW-DF2 against r²SCAN+rVV10": {"on_each_member's_sign": {"agree": 5, "disagree": 0}, "on_each_pair's_order": {"agree": 9, "disagree": 0, "too_close_to_tell": 1}, "mean_difference": 0.084, "mean_absolute_difference_as_percent_of_the_mean_size": 1.6, "mean_absolute_difference_in_changes_between_members_as_percent_of_their_mean_size": 3.9}, "RPBE against r²SCAN+rVV10": {"on_each_member's_sign": {"agree": 5, "disagree": 0}, "on_each_pair's_order": {"agree": 9, "disagree": 0, "too_close_to_tell": 1}, "mean_difference": 0.096, "mean_absolute_difference_as_percent_of_the_mean_size": 4.3, "mean_absolute_difference_in_changes_between_members_as_percent_of_their_mean_size": 22.9}, "HSE06+rVV10 against r²SCAN+rVV10": {"on_each_member's_sign": {"agree": 4, "disagree": 0}, "on_each_pair's_order": {"agree": 6, "disagree": 0}, "mean_difference": -0.358, "mean_absolute_difference_as_percent_of_the_mean_size": 6.7, "mean_absolute_difference_in_changes_between_members_as_percent_of_their_mean_size": 19.3}}}, {"quantity": "the atom's binding energy in the deepest minimum that was found at the opening with the sheet's atoms in their places, from the free atom (positive where it binds), in eV", "methods_and_checks": ["Plane-wave PAW DFT in our DFT code, on a neutral, free-standing sheet. r²SCAN+rVV10 (in TaS₂ and NbS₂, rev-vdW-DF2) relaxed the minima and paths, which the learned potential PET-MAD-S 1.6 proposed, and the other functionals are single points at its structures. The barriers are unchecked, as we found no measured one for a metal's passage through a known opening. Against related measurements, mostly on supported sheets or bulk crystals, r²SCAN+rVV10 missed two of our marks. Taking a top under the free atom's energy plus 0.3 eV as passable, it gave 4 of 5 reported outcomes (3 of them inferred with DFT's help), but not the only one that was blocked, Au at bilayer silica. For K on graphene it gave a binding 46% (0.46 eV) stronger, and a height just over 7% lower, than those on graphite, against marks of 25% and 7%. It met our marks on 6 bond lengths in graphene's holes (1.2% off on average; 4 are EXAFS fits of N-doped carbon powders) and on adatoms' sites and magnetism (5 of 6 right, but not Co's site). The search can miss a lower path or minimum. A second one, with other random starts and twice the effort, moved 5 of 58 random cases' barriers by over 0.1 eV: one down by 0.4 eV (53%), and four up by 8 to 14%. Another learned potential led DFT to a barrier over 0.1 eV lower in 2 of 27 (by 4 to 5%), and to such a deeper minimum in 1 of 28 (by 7% of its binding). Cells about twice as large moved 10 barriers by 0.05 eV on average (1.5% of their mean, but 45% of the smallest), and their binding energies by up to 7%, though the cases that depend most on the k-mesh weren't among them. In 4 cases VASP, on the same structures, differed by up to 0.02 eV in the barrier (at most 8%) and up to 0.13 eV in the binding energy (29% of that one)."], "members": [{"member": "monolayer 1H-MoSe₂", "r²SCAN+rVV10": 1.8, "HSE06+rVV10": 1.9, "rev-vdW-DF2": 1.58, "RPBE": 0.82}, {"member": "monolayer 1H-MoS₂", "r²SCAN+rVV10": 1.86, "HSE06+rVV10": 1.94, "rev-vdW-DF2": 1.67, "RPBE": 0.93}, {"member": "monolayer 1H-MoTe₂", "r²SCAN+rVV10": 2.08, "HSE06+rVV10": 2.37, "rev-vdW-DF2": 1.83, "RPBE": 1.08}, {"member": "monolayer 1H-TaS₂", "rev-vdW-DF2": 3.26, "r²SCAN+rVV10": 3.3, "RPBE": 2.59}, {"member": "monolayer 1H-WSe₂", "r²SCAN+rVV10": 1.33, "HSE06+rVV10": 1.37, "rev-vdW-DF2": 1.15, "RPBE": 0.36}], "agreement": {"margin": 0.1, "all methods": {"on_each_member's_sign": {"agree": 5, "disagree": 0}, "on_each_pair's_order": {"agree": 9, "disagree": 0, "too_close_to_tell": 1}}, "rev-vdW-DF2 against r²SCAN+rVV10": {"on_each_member's_sign": {"agree": 5, "disagree": 0}, "on_each_pair's_order": {"agree": 9, "disagree": 0, "too_close_to_tell": 1}, "mean_difference": -0.176, "mean_absolute_difference_as_percent_of_the_mean_size": 8.5, "mean_absolute_difference_in_changes_between_members_as_percent_of_their_mean_size": 10.9}, "RPBE against r²SCAN+rVV10": {"on_each_member's_sign": {"agree": 5, "disagree": 0}, "on_each_pair's_order": {"agree": 9, "disagree": 0, "too_close_to_tell": 1}, "mean_difference": -0.918, "mean_absolute_difference_as_percent_of_the_mean_size": 44.3, "mean_absolute_difference_in_changes_between_members_as_percent_of_their_mean_size": 14.9}, "HSE06+rVV10 against r²SCAN+rVV10": {"on_each_member's_sign": {"agree": 4, "disagree": 0}, "on_each_pair's_order": {"agree": 5, "disagree": 0, "too_close_to_tell": 1}, "mean_difference": 0.127, "mean_absolute_difference_as_percent_of_the_mean_size": 7.2, "mean_absolute_difference_in_changes_between_members_as_percent_of_their_mean_size": 33.3}}}]}